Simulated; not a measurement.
{"formula": "C10H10N2O4", "space_group": "P2_1/c", "property": "spin–orbit splittings at the band edges", "method": {"name": "r²SCAN with spin–orbit coupling", "program": "dft", "known_error": "In our tests on 11 semiconductors with no atom heavier than tellurium, r²SCAN's split-off energies were typically 5% under the measured ones (in Carrier and Wei, arXiv:cond-mat/0403409), while its gaps are usually too narrow, and its spin splittings have had only one test against measurement (Sakano et al., arXiv:1205.3005)."}, "notes": ["The bands, and so the gap, were made self-consistent with spin–orbit coupling, with no atom moved.", "The crystal has an inversion, which with time reversal keeps every level twofold, so no band's spins are split.", "The remaining notes are on the crystal's structure and ground state.", "In a crystal of molecules, the gap in r²SCAN+rVV10 was typically 35 to 45% narrower than by G₀W₀ in our tests."], "values": {"r²SCAN_gap_without_the_coupling_eV": 2.29, "r²SCAN_gap_with_the_coupling_eV": 2.29, "valence_top_at": "Γ", "conduction_bottom_at": "Γ", "valence_spin_splitting_meV": 0, "valence_spin_splitting_coefficient_α_eV_Å": 0, "conduction_spin_splitting_meV": 0, "conduction_spin_splitting_coefficient_α_eV_Å": 0}, "structure": {"cell": {"a": 10.344, "b": 4.352, "c": 12.341, "beta": 113.49}, "sites": [["C", "4e", 0.0604, 0.014, 0.4913], ["C", "4e", 0.0877, 0.6817, 0.902], ["C", "4e", 0.1687, 0.223, 0.5567], ["C", "4e", 0.256, 0.6895, 0.3251], ["C", "4e", 0.4079, 0.7379, 0.8535], ["H", "4e", 0.1874, 0.7471, 0.2344], ["H", "4e", 0.2388, 0.0497, 0.8425], ["H", "4e", 0.4214, 0.4973, 0.8357], ["H", "4e", 0.4445, 0.6224, 0.298], ["H", "4e", 0.474, 0.7121, 0.4456], ["O", "4e", 0.0056, 0.6255, 0.3431], ["O", "4e", 0.212, 0.6186, 0.9015], ["N", "4e", 0.2631, 0.1131, 0.102]], "relaxed_in": "r²SCAN+rVV10", "starting_structure": "a measured one from the Crystallography Open Database"}, "ground_state": {"method": "r²SCAN+rVV10", "program": "dft", "energy_above_hull_meV_per_atom": 317, "magnetic_order": "none"}, "notes_on_the_results": {"notes": ["Without the coupling, neither edge is a threefold level that lies clear of the other bands, so no split-off energy is given.", "The remaining notes are on the crystal's structure and ground state.", "Its volume ends 7% smaller than in the measured structure from which it began. The calculation leaves out thermal and zero-point expansion.", "Another structure of this formula, a measured one (COD 2218458) in space group P2_12_12_1, made of separate C₅H₅O₂N molecules, lies 143 meV per atom below the crystal."]}, "run_times": {"this_property": ["r²SCAN single point (52 atoms, 18 k-points): 15 s on 4 vCPUs (AMD EPYC).", "r²SCAN single point (52 atoms, 72 k-points): 16 s on 16 vCPUs (AMD EPYC).", "r²SCAN single point with band energies, 2 runs (52 atoms, 18 k-points): 7 s (bands at 13 k-points) and 15 s (bands at 73 k-points) on 16 vCPUs (AMD EPYC).", "r²SCAN+SOC single point with band energies (52 atoms, 18 k-points, with a search for the band edges over many further k-points): 32 s on 16 vCPUs (AMD EPYC).", "Together these used 20 vCPU-minutes."]}}